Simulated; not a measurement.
{"formula": "WO2F2", "space_group": "Pmc2_1", "property": "second-order optical susceptibility", "method": {"name": "r²SCAN perturbation theory to third order, for the electrons at low frequency with the ions held, on the structure from r²SCAN+rVV10", "program": "The DFT code, with our own scripts for the figures over directions", "known_error": "In our tests on 17 crystals with gaps over 1.5 eV in r²SCAN, a main entry was typically 15% from the one measured with infrared light and at worst 3 times it, in NaNO₂, and small entries were far rougher."}, "notes": ["The response has local fields but no excitons, and keeps r²SCAN's own gap, which is about 2.9 eV on its k-mesh, though a mesh can miss the band edges.", "d is half of χ⁽²⁾, in Voigt's notation with x, y and z along a, b and c. Symmetry, and Kleinman's at low frequency, gives the entries that aren't listed, and all change sign in the inverted crystal.", "A powder's d is Kurtz and Perry's root mean square over orientations, which ignores phase matching. The largest d is a size, without its sign.", "Miller's ratio is the powder's d over the cube of the mean linear susceptibility.", "The values leave out spin–orbit coupling.", "The remaining notes are on the crystal's structure and ground state.", "The gap in r²SCAN+rVV10 is typically 20 to 30% too narrow, by our tests."], "structure": {"cell": {"a": 6.459, "b": 3.878, "c": 7.67}, "sites": [["W", "2a", 0, 0.0539, 0], ["O", "2a", 0, 0.0052, 0.2284], ["O", "2a", 0, 0.496, 0.481], ["F", "4c", 0.2798, 0.0186, 0.4654]], "relaxed_in": "r²SCAN+rVV10", "starting_structure": "a calculated one from the Materials Project"}, "values": {"powder_d_pm_per_V": 5.34, "largest_d_with_pump_and_harmonic_polarised_alike_pm_per_V": 12.4, "light_polarised_for_that_d": "along c", "d_pm_per_V": {"d33": -12.4, "d31": -0.47, "d32": 0.19}, "refractive_indices_for_light_polarised": {"along a": 1.383, "along b": 1.719, "along c": 1.744}, "miller_ratio_pm_per_V": 1.217}, "ground_state": {"method": "r²SCAN+rVV10", "program": "dft", "energy_above_hull_meV_per_atom": 60, "magnetic_order": "none"}, "notes_on_the_results": {"notes": ["The remaining notes are on the crystal's structure and ground state.", "The crystal lies 60 meV per atom above another structure of this formula, one from the Materials Project in space group Cmcm."]}, "run_times": {"this_property": ["r²SCAN DFPT Raman tensors and χ⁽²⁾ with their ground state (10 atoms, 24 k-points, 160-point k-mesh for the density and further k-points of its own for the field's response): 76 s on 16 vCPUs (AMD EPYC)."]}}